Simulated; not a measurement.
{"formula": "MgGa2Cl6", "space_group": "C2/c", "property": "electric field gradients and quadrupole couplings", "method": {"name": "r²SCAN+rVV10", "program": "dft", "known_error": "In our tests on 74 crystals, 83 quadrupole couplings of various elements lay typically 10% from the measured ones, and within 25% four times in five, though small ones can be far off."}, "notes": ["The gradients are for atoms at rest. Vzz is the tensor's principal value of largest size. A coupling is the size of eQVzz/h, for the isotope's tabulated quadrupole moment Q (Stone, IAEA, INDC(NDS)-0833, 2021). A site's number counts its element's sites in the structure's order.", "The remaining notes are on the crystal's structure and ground state.", "The gap of a halide in r²SCAN+rVV10 is typically 25 to 35% too narrow, by our tests."], "caution": "The crystal's structure or ground state is in some doubt; see the notes after the results.", "values": {"sites": {"Mg": {"Vzz_1e21_V_per_m2": -1.74, "asymmetry": 0.61, "isotope": "25Mg", "quadrupole_coupling_size_MHz": 8.37, "highest_NQR_line_MHz": 2.36}, "Ga": {"Vzz_1e21_V_per_m2": -11.0, "asymmetry": 0.59, "isotope": "69Ga", "quadrupole_coupling_size_MHz": 45.3, "highest_NQR_line_MHz": 23.9}, "Cl1": {"Vzz_1e21_V_per_m2": -5.74, "asymmetry": 0.25, "Vzz_axis": "at 86° to its shortest bond (to Mg)", "isotope": "35Cl", "quadrupole_coupling_size_MHz": 11.3, "highest_NQR_line_MHz": 5.73}, "Cl2": {"Vzz_1e21_V_per_m2": -15.7, "asymmetry": 0.57, "Vzz_axis": "at 88° to its shortest bond (to Ga)", "isotope": "35Cl", "quadrupole_coupling_size_MHz": 31.0, "highest_NQR_line_MHz": 16.3}, "Cl3": {"Vzz_1e21_V_per_m2": 16.7, "asymmetry": 0.22, "Vzz_axis": "towards a neighbouring Ga", "isotope": "35Cl", "quadrupole_coupling_size_MHz": 33.0, "highest_NQR_line_MHz": 16.6}}}, "structure": {"cell": {"a": 13.791, "b": 10.616, "c": 6.32, "beta": 100.92}, "sites": [["Mg", "4e", 0, 0.0518, 0.25], ["Ga", "8f", 0.0879, 0.4234, 0.2609], ["Cl", "8f", 0.1031, 0.0898, 0.5931], ["Cl", "8f", 0.1731, 0.425, 0.6118], ["Cl", "8f", 0.1269, 0.2502, 0.1152]], "relaxed_in": "r²SCAN+rVV10", "starting_structure": "a calculated one from the Alexandria database"}, "ground_state": {"method": "r²SCAN+rVV10", "program": "dft", "energy_above_hull_meV_per_atom": 65, "magnetic_order": "none"}, "notes_on_the_results": {"notes": ["By Löwdin's projections, Cl1's p orbital along the axis of Vzz holds 1.97 electrons, and the two across it 1.89 each on average; Cl2's p orbital along the axis of Vzz holds 1.92 electrons, and the two across it 1.66 each on average; Cl3's p orbital along the axis of Vzz holds 1.61 electrons, and the two across it 1.90 each on average. These counts move charge from anions to cations, so they compare only between sites with like neighbours, and to about 0.03 electron. In our tests such counts followed large changes of a gradient, but not always those of about 10%.", "The remaining notes are on the crystal's structure and ground state.", "The crystal's relaxation moved far from the starting structure."]}, "run_times": {"this_property": ["r²SCAN+rVV10 single point with electric field gradients (18 atoms, 90 k-points): 14 s on 16 vCPUs (Intel Xeon).", "r²SCAN+rVV10 single point (18 atoms, 90 k-points): 25 s on 16 vCPUs (Intel Xeon).", "Together these used 10 vCPU-minutes."]}}